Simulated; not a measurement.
{"formula": "BaCrO4", "space_group": "Pnma", "property": "the band gap in LAK, TASK, mTASK or HLE17, semilocal stand-ins for a hybrid", "method": {"name": "a meta-GGA made for gaps, starting from the crystal as relaxed in r²SCAN", "program": "VASP 6.6.1", "settings": {"functional": "mTASK"}, "run_in": "mTASK", "in_general": "Each meta-GGA is self-consistent on the ground state's structure and magnetic order, without spin–orbit coupling. Against measured gaps, our mean signed errors for s–p semiconductors and for insulators over 4.5 eV were: TASK +0.1 and −0.5 eV, mTASK +0.4 and +0.5, LAK −0.2 and −2.4, HLE17 −0.3 and −1.7, and r²SCAN −0.6 and −2.5. All were low for oxides with empty d shells, and TASK averaged −0.7 in oxides and fluorides. VASP gives the levels, and our own scripts find the band edges. Any check in GPAW calls Libxc through a wrapper of our own for LAK and HLE17, and makes some of its PAW files afresh."}, "values": {"band_gap_in_mTASK_in_eV": 3.7, "excess_of_the_least_direct_gap_over_the_band_gap_in_mTASK_in_eV": 0.02}, "structure": {"cell": {"a": 9.102, "b": 5.534, "c": 7.337}, "sites": [["Ba", "4c", 0.1836, 0.25, 0.1556], ["Cr", "4c", 0.058, 0.25, 0.6939], ["O", "4c", 0.1822, 0.25, 0.5334], ["O", "4c", 0.3907, 0.25, 0.8856], ["O", "8d", 0.0816, 0.0091, 0.8222]], "relaxed_in": "r²SCAN", "starting_structure": "a calculated one from the Materials Project"}, "notes_on_the_results": {"notes": ["Band gap in mTASK, by VASP, on the structure that r²SCAN gave: 3.70 eV, indirect, from the zone-boundary point k = (0.5, 0, 0.5) to a point near k = (0, 0, 0.17). The least direct gap is 3.72 eV, at a point near k = (0, 0, 0.29). Here k is in the reciprocal axes of the conventional cell.", "Band gap in r²SCAN itself, by our DFT code in the ground state: 3.24 eV, indirect, from the zone-boundary point k = (0.5, 0, 0.5) to Γ."]}, "run_times": {"this_calculation": ["VASP, mTASK ground state and band-edge search (24 atoms, 24 k-points): 23 min on 16 vCPUs (Intel Xeon)."]}}